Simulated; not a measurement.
{"formula": "Ba2PuZrO6", "space_group": "Fm-3m", "property": "relaxed structure and formation energy", "method": {"name": "r²SCAN", "program": "dft", "known_error": "On compounds of Pa to Cm in our tests, with or without rVV10, it missed over 50 measured formation enthalpies by 0.07 to 0.08 eV per atom and 147 volumes by 2.2% on average."}, "notes": ["A learned potential took the relaxation's first steps, and DFT finished it. No distortion of lower symmetry was looked for, except any that an order of spins or orbitals brings, so the crystal may be unstable against one.", "The values with spin–orbit coupling rest on a further run, with no atom moved and the spins started along c. All the others leave it out. With Pa to Cm we haven't tested the coupling's effect on the formation energy against measurement, and it can differ much between functionals and between programs.", "The hull is built from a list of measured and predicted phases of these elements, in the same method. Most of those were relaxed by a learned potential and then loosely by DFT, which in a few left the potential's cell as it was.", "In our tests the cohesive energies of 22 transition metals missed by 0.4 eV per atom on average, and a compound carries its elements' errors in proportion.", "In our tests the cohesive energies of Th to Cm missed by up to 1 eV per atom.", "The density takes Pu's mass number as 244.", "Our list of phases has no other structure of this formula, so none was compared.", "A partly filled 5f shell has several states in r²SCAN, and a calculation can end in one that is up to 0.1 eV per atom above the lowest, with another gap and another ranking of the magnetic orders.", "The moments on plutonium are the spins alone, without the orbital moment, which opposes the spin and is usually as large or larger. The real moments on plutonium, and their order, may be quite different, or they may vanish.", "Plutonium has no stable isotope, so this crystal is radioactive.", "Its gap is called direct or indirect in the zone of the magnetic cell, which is twice as large as the crystal's primitive cell and folds its bands. r²SCAN puts the filled 5f levels of plutonium too high and the empty ones too low, so the real gap may be much wider than r²SCAN's, as it was by 1.5 to 2 eV in our tests of three dioxides.", "With spin–orbit coupling a gap in r²SCAN is usually too narrow, so it needn't be nearer the real one than the gap without.", "r²SCAN can choose the wrong magnetic order, or give one to a crystal that really has none."], "structure": {"cell": {"a": 8.597}, "sites": [["Ba", "8c", 0.25, 0.25, 0.25], ["Pu", "4a", 0, 0, 0], ["Zr", "4b", 0.5, 0.5, 0.5], ["O", "24e", 0.2562, 0, 0]], "relaxed_in": "r²SCAN", "before_relaxation": {"source": "a calculated one from the Open Quantum Materials Database", "space_group": "Fm-3m", "cell": {"a": 8.636}, "sites": [["Ba", "8c", 0.25, 0.25, 0.25], ["Pu", "4a", 0, 0, 0], ["Zr", "4b", 0.5, 0.5, 0.5], ["O", "24e", 0.2566, 0, 0]]}}, "values": {"formation_energy_eV_per_atom": -3.44, "energy_above_hull_meV_per_atom": 28, "cohesive_energy_eV_per_atom": 6.45, "band_gap_eV": 1.35, "gap_is_direct": true, "least_direct_gap_eV": 1.35, "density_g_per_cm3": 7.38, "volume_Å3_per_atom": 15.88, "magnetic_order": "antiferromagnetic", "kind_of_order_is_decided_in_this_method": true, "net_moment_μB_per_formula_unit": 0.0, "formation_energy_with_spin_orbit_eV_per_atom": -3.459, "band_gap_with_spin_orbit_eV": 1.1, "dimensions_of_bonding": 3, "is_polar": false, "nearest_neighbours_Å": {"Zr–O": 2.1, "Pu–O": 2.2, "Ba–O": 3.04}, "neighbours": {"Ba": "12 O at 3.04 Å [BaO₁₂ cuboctahedron]", "Pu": "6 O at 2.20 Å [PuO₆ octahedron]", "Zr": "6 O at 2.10 Å [ZrO₆ octahedron]", "O": "1 Zr at 2.10 Å, 1 Pu at 2.20 Å and 4 Ba at 3.04 Å"}, "shortest_distances_of_other_pairs_Å": {"Ba–Pu": 3.72, "Ba–Zr": 3.72}, "lowest_mixture_of_other_formulas": [{"formula": "BaPuO3", "space_group": "Pnma", "share_of_atoms": 0.5, "formation_energy_eV_per_atom": -3.34, "structure_is_from": "the Materials Project"}, {"formula": "BaZrO3", "space_group": "Pm-3m", "share_of_atoms": 0.5, "formation_energy_eV_per_atom": -3.596, "structure_is_from": "the Materials Project"}], "energy_above_that_mixture_meV_per_atom": 28}, "notes_on_the_results": {"notes": ["Through its 12 O, Ba shares faces with 6 Ba, 4 Pu and 4 Zr, and corners with 12 Ba. Through its 6 O, Pu shares faces with 8 Ba, and corners with 6 Zr. Through its 6 O, Zr shares faces with 8 Ba, and corners with 6 Pu.", "The formation energy is relative to bcc Ba, distorted δ-Pu (not its usual form, antiferromagnetic in r²SCAN, unlike the real metal), ω-Zr (lower in r²SCAN than its usual form) and O₂ molecules."]}, "run_times": {"relaxation_and_ground_state": ["The learned potential PET-OMat, first guess at the structure, which DFT may not use (10 atoms): 8 s on 4 vCPUs (Intel Xeon).", "r²SCAN single point, 5 runs (spin-polarised): from 5 s (10 atoms, 4×4×4 k-mesh, light settings) to 21 s (20 atoms, 32 k-points, light settings) on 4 vCPUs, summing to 60 s.", "r²SCAN single point (20 atoms, 108 k-points, spin-polarised): 19 s on 16 vCPUs (AMD EPYC).", "r²SCAN relaxation (10 atoms, 4×4×4 k-mesh, spin-polarised, 4 steps): 16 s on 4 vCPUs (AMD EPYC).", "r²SCAN single point with band energies, 2 runs (20 atoms, 108 k-points, spin-polarised): 26 s (bands at 41 k-points) and 26 s (bands at 35 k-points) on 16 vCPUs (AMD EPYC).", "r²SCAN single point with band energies (20 atoms, 25 k-points, bands at 12 k-points, spin-polarised): 48 s on 4 vCPUs (AMD EPYC).", "r²SCAN+SOC single point with band energies, 2 runs (20 atoms, 25 k-points): 6.8 min (bands at 12 k-points) and 7.3 min (with a search for the band edges over many further k-points) on 16 vCPUs.", "Together these used 4.2 vCPU-hours."]}}